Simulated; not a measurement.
{"fragment": "CH4", "formula": "CH4", "covered_by": "CH3*, 6 in the cell, or 6.0 a nm²", "face": "Rh(111)", "about": "Part of a network of reactions for the thermal atomic layer deposition of Rh on itself. The slab was cut from the crystal at rev-vdW-DF2's lattice (a = 3.811 Å), and is 6.6 Å thick, with its lowest 50% of atoms held. In rev-vdW-DF2's tests of this slab with Cl, CO and an adatom, a finer k-mesh than the energies' moved an energy of adsorption by up to 0.01 eV (0.6%), a wider cell (where the site was the same) by 0.04 eV (2.1%), and more held layers by 0.06 eV (3.0%), where the percentages are of those energies' mean size. The clean slab has no moment in rev-vdW-DF2, but r²SCAN+rVV10 has a magnetic state that is 3 meV an atom lower, which isn't used.", "method": "Plane-wave PAW DFT in our DFT code. rev-vdW-DF2 made the structures and vibrations, from starts that learned potentials proposed, and r²SCAN+rVV10, optB88-vdW and RPBE are single points on those structures. optB88-vdW is close kin to rev-vdW-DF2, so their agreement shows little. RPBE has no dispersion, so it binds large fragments too weakly, to the slab and to each other. A star marks what is adsorbed. Energies are electronic, with no zero-point energy unless they say so. PET-MAD ran with D3 dispersion. The slab is Rh64, with its lowest 32 atoms held, in a cell of 1.01 nm² by 25 Å, with a dipole correction. Its k-mesh is 2×2 shifted for structures and 3×3 shifted for energies, which are extrapolated from a Gaussian smearing of 0.2 eV. Each energy had a search for lower electronic states. rev-vdW-DF2's also tested for a magnet, and the other methods have spin only where it found one. In a bond or a structure the slab's atoms are marked (s) and the layer's (l), and z is from the slab's highest atom under the layer alone. Atoms count as bonded within 1.22 times the sum of their covalent radii plus 0.1 Å, and hollows of different stacking aren't told apart. Wavenumbers are with the slab held still, so by the reduced mass the stretch of a bond to one of its atoms is too low, by up to about half where that atom is much the lighter. The layer is held still too, so the stretch of a heavy atom's bond to one of its light atoms can be several times too low. The layer's copies are spectators, and whatever the equation names is added to them. Every structure has that same count, which stay whole on the slab but are arranged anew, and its energy is taken against the layer alone, as its own search arranged it, which needn't be the lowest way. What is added can squeeze the spectators into the rest of a small cell, which can cost more than on a wide face at this coverage. Only a metal atom that is added, bare or in a complex, may bond to spectators, and not if one of its ligands is their like. Any other bond to one counts as another species, and so as another step. Whether such a layer would form, or last at a process's temperature, isn't tested here.", "the_layer_alone_in_rev-vdW-DF2": {"copies_by_their_bonds": {"C to 1 Rh": 3, "C to 3 Rh": 3}}, "known_errors": ["Against 9 binding energies of H, O and small molecules on Ru, Rh and Ir, derived from measurements, the mean absolute error was 0.33 eV (29% of the mean size) in rev-vdW-DF2, 0.49 (43%) in r²SCAN+rVV10, 0.33 (29%) in optB88-vdW and 0.29 (25%) in RPBE. In rev-vdW-DF2, all of them were too strong. RPBE's error is mostly that of NH₃ and two alkanes, which it binds too weakly or not at all. In rev-vdW-DF2, 7 differences between them of over 0.2 eV (0.61 on average) were 25% off, and 100% had the right sign. So rev-vdW-DF2 missed our pass mark (0.2 eV and 25%, with differences under 50% off and 85% right in sign). Trends between faces are barely tested. No measured case had a halogen, a precursor or a large ligand, or was on Mo or a compound.", "That check is of clean faces. Among spectators only two values were checked, water's binding among O on Ru and CO's barrier to burning among O on Rh (with 0.44 of a layer, against the measured 0.5), and the mean absolute error was 0.18 eV (20% of the mean size) in rev-vdW-DF2, 0.33 (37%) in r²SCAN+rVV10, 0.18 (21%) in optB88-vdW and 0.27 (30%) in RPBE. These are too few for a pass.", "A lower arrangement may exist. A fragment that is no step's reactant has seldom had such a start.", "Of 161 random states and tops on covered faces, a search twice as long from another seed found one lower by over 0.1 eV for 29 (18%), by 1.12 eV at most, and only a higher one for 25. It found one for 1 of the 2 that had none.", "In 14 random cases with no spin in the narrower cells, VASP's r²SCAN+rVV10 gave the saddles' heights over their two ends within 0.008 eV of this program's on average (1.0% of their mean size), and 0.04 eV at worst."], "search": "The learned potential PET-MAD relaxed 72 starts, and then 32 changes to the lowest. Another learned potential relaxed the lowest again. DFT relaxed 5 of the proposed structures.", "reaction": "CH4(g) → CH4*", "its_energy_eV": {"covered": {"rev-vdW-DF2": -0.17, "r²SCAN+rVV10": -0.21, "optB88-vdW": -0.22, "RPBE": 0.21, "range": "0.43 eV, 212% of their mean size (0.05 eV without RPBE)", "signs": "differ, but only by RPBE's"}, "clean": {"rev-vdW-DF2": -0.14, "r²SCAN+rVV10": -0.21, "optB88-vdW": -0.19, "RPBE": 0.11}}, "rise_from_the_clean_face_eV": {"rev-vdW-DF2": -0.02, "r²SCAN+rVV10": 0.0, "optB88-vdW": -0.04, "RPBE": 0.1, "range": "0.14 eV, of values near zero (0.04 eV without RPBE)", "signs": "differ, but only by RPBE's"}, "in_rev-vdW-DF2": {"bonded": "it lies clear of the slab", "bonded_on_the_clean_face": "no bond to the slab", "bonds_to_the_slab_Å": "none, and the nearest contact is 2.78 Å", "own_bonds_Å": {"C1–H2": 1.1, "C1–H3": 1.1, "C1–H4": 1.1, "C1–H5": 1.1}, "bader_charge_e": -0.02, "bader_charges_e": {"C1": -0.01, "H2": -0.0, "H3": -0.01, "H4": 0.01, "H5": -0.0}, "work_function_eV": {"the_layer_alone": 4.39, "with_it": 4.4}, "wavenumbers_cm-1": "37i 38 44 67 81 104 1277 1280 1285 1493 1498 2915 3005 3045 3047", "to_the_nearest_spectators_Å": ["H2–H(l) 2.86", "H3–H(l) 2.91", "H4–H(l) 2.91"], "structure_Å": "C1 0.00 0.00 3.52; H2 -0.96 -0.21 4.00; H3 -0.17 0.60 2.61; H4 0.48 -0.94 3.23; H5 0.65 0.55 4.21; H(l) -2.93 0.15 1.96; H(l) -1.15 3.26 1.96; H(l) 2.99 -2.18 2.40"}, "run_times": ["a search for a fragment's layers with the learned potential PET-MAD (120 atoms): 3,478 s on 16 vCPUs (AMD EPYC).", "anneals by molecular dynamics, and relaxations with a learned potential, and not DFT (88 atoms): 118 s on one shared H100.", "relaxations with a learned potential, and not DFT, 2 runs (88 to 93 atoms): 1 to 2 s each on one shared H100.", "rev-vdW-DF2 relaxation of a slab in our DFT code, 10 runs (88 to 93 atoms): 40 to 641 s each on 16 vCPUs (AMD EPYC, Intel Xeon).", "rev-vdW-DF2 single point on a slab in our DFT code, with a search for lower electronic states, 4 runs (88 to 93 atoms): 37 to 587 s each on 16 vCPUs (AMD EPYC, Intel Xeon).", "a search for a fragment's poses with the learned potential PET-MAD (69 atoms): 52 s on 16 vCPUs (AMD EPYC).", "a search for a fragment's poses among spectators with the learned potential PET-MAD (93 atoms): 481 s on 16 vCPUs (AMD EPYC).", "r²SCAN+rVV10 single point on a slab in our DFT code, with a search for lower electronic states, 2 runs (88 to 93 atoms): 253 to 296 s each on 16 vCPUs (Intel Xeon).", "optB88-vdW single point on a slab in our DFT code, with a search for lower electronic states, 2 runs (88 to 93 atoms): 67 to 85 s each on 16 vCPUs (AMD EPYC, Intel Xeon).", "RPBE single point on a slab in our DFT code, with a search for lower electronic states, 2 runs (88 to 93 atoms): 48 to 135 s each on 16 vCPUs (Intel Xeon).", "rev-vdW-DF2 force constants of an adsorbate by finite differences in our DFT code (93 atoms): 472 s on 16 vCPUs (Intel Xeon)."]}